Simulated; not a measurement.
{"property": "core-level binding energies and their shifts (XPS)", "surface": "hydroxylated wurtzite ZnO(0001), with 5.6 bridging OH per nm²", "species": "AcOH (acetic acid), adsorbed whole. 1 of its C is bonded to 1 O of the surface; 2 of its O are each bonded to 1 Zn of the surface. It donates 1 hydrogen bond. Within the slab 5 Zn–O bonds opened.", "structure_from": "r²SCAN+rVV10 in our DFT code relaxed it, after a search with a learned potential. It's the lowest structure found in which the adsorbate stays whole, but the search also met a lower product of a reaction. In that functional it lies at -1.32 eV from the clean slab and the free adsorbate.", "series": ["Core levels after adsorption of AcOH on hydroxylated (0001) faces of semiconductors, changing the compound", "Core levels after adsorption of AcOH on hydroxylated crystalline oxides, changing the oxide"], "slab": "The slab was cut from the bulk crystal, with 4 bilayers, of which the lowest 2 are held. It has one OH for every two top Zn, at places that were sought with the learned potential PET-MAD and ranked in r²SCAN+rVV10. Its back has H on half of the O, which fills its bands. Here its cell has 16 H, 56 O, 48 Zn and 2 C in all, on 1.08 nm², which makes 0.92 of the added species per nm². The slab is undoped, so the field of the crystal's spontaneous polarisation isn't screened by carriers.", "definition": "A binding energy is the energy that takes one electron out of that atom's core shell, with the other electrons relaxed and the nuclei held, as in the main line of an X-ray photoelectron spectrum (XPS). It counts from the clean face's vacuum level, with the substrate's own lines held where they are on the clean face, as spectra are aligned in practice. A measured spectrum counts from the sample's Fermi level, and so lies several eV lower, so it's the distances between the lines here, the substrate's included, that compare with one. A shift is this line less the other, so that a positive one is a higher binding energy. Its initial-state part is the change in the depth of the shell's Kohn–Sham level without a hole, and its final-state part is the rest, which is negative where the hole is better screened. Satellites, multiplets and vibrations are left out.", "method": "Plane-wave PAW DFT in VASP 6.6.1, in r²SCAN, HSE06 and PBEsol, all on that one structure, with a cutoff of 450 eV, real-space projectors, Gaussian smearing of 0.05 eV, the Γ point, and the Coulomb kernel cut off across the vacuum. The PAW files are H, O, Zn and C. Each energy is the difference of two self-consistent total energies, with and without the hole (ΔSCF). The hole is spherical and has no spin, and the rest of the core is frozen. The runs have no spin. The electron leaves the slab. Our own classical correction turns the thin slab, with a hole in every cell, into a thick solid with one hole. It treats the hole as a charge in a layered dielectric (after Komsa and Pasquarello, Phys. Rev. Lett. 110, 095505, 2013), whose permittivity is the slab's own answer to a field in r²SCAN. With a hole the bands' fillings are held, with few or no empty bands, so VASP's warnings of too few bands and of their order are expected. The energy is minimised until a step gains under 3 meV, or for at most 16 steps (twice, if those still gain over 30), in PBEsol from the ground state's orbitals, and then in each other functional from the last one's. That aims at the state which grows out of the ground state, though where the hole pulls an empty level down, electrons can drift into it. Charges are Bader's, from critic2, and count the hole's own. They're only a rough guide to a shift, since a hole makes its atom's basin swell, and the border between two atoms of one element moves easily. So a species' gain of Bader electrons overstates what the hole draws from the slab, most of all where its atom is bonded to the surface. A bond here is a distance within about 0.4 Å of the sum of two covalent radii.", "scale": "The calculation gives only differences, so each functional is made to match one measured line of each element, which no shift depends on: O 1s at 539.9 eV in H2O gas (as given by Ozaki et al., 2016); C 1s at 290.84 eV in CH4 gas (as given by Wang and Chong, 2025); Zn 2p3/2 at 1021.8 eV from the Fermi level in zinc (as given by the X-Ray Data Booklet), with HSE06 made to match r²SCAN on ZnMe2 gas instead. ", "known_errors": "Our lab check was on OH, water and small molecules on oxides, half of them on TiO₂. r²SCAN missed 14 measured shifts between two lines of one element in one sample by 0.30 eV on average, or 11% of their mean size (HSE06 by 0.31 eV and PBEsol by 0.29 eV), and by 1.1 at most, and had the right sign in 14 of the 14 of 0.2 eV or more. It missed 4 distances between lines of unlike elements by 0.34 eV on average, or 0.16% (HSE06 by 0.26 eV and PBEsol by 0.53 eV), and by 0.5 at most. That met our own marks. The scale of Zn is set in a metallic crystal, and carries over to other materials less well. On such scales r²SCAN's binding energies of gases were off from measurements by -0.1 to +0.1 eV for Sn, -1.2 to -0.3 eV for Ti, -1.1 to -0.3 eV for Cr, +0.3 to +0.4 eV for Fe and +0.2 to +0.9 eV for Co (at most 0.3%), and no other element was tested. A distance between such a line and another element's has that error too, and shifts between like compounds should be surer. On the molecules by which we chose the PAW files, r²SCAN's shifts differed on average from those of all-electron PySCF, whose whole core relaxes, by 0.03 eV for O (2%; 8 molecules; 0.05 eV in the final-state part alone), 0.05 eV for C (1%; 10 molecules; 0.03 eV in the final-state part alone) and 0.14 eV for Zn (6%; 3 molecules; 0.29 eV in the final-state part alone). In tests on a few insulators and semiconductors, a line moved by 0.03 eV on average and 0.16 at most with the holes twice as far apart, at the same coverage (21 holes, in PBEsol); by 0.03 eV on average and 0.10 at most with a thicker slab (9 holes, in PBEsol); by 0.01 eV on average and 0.08 at most with a finer k-mesh (15 holes, in PBEsol); by 0.03 eV on average and 0.13 at most with a cutoff of 600 eV and exact projectors (9 holes, in r²SCAN). Between our thin slabs of one compound, the distance of the substrate's own lines from each other varies by up to about 0.4 eV (0.7 in SrTiO₃). No shift of a surface species from a free molecule was checked against measurements, and such a one also has the error of the face's vacuum level. The lines are for this coverage, and include the field of the species in the other cells. In three PBEsol tests outside metals, a quarter of the coverage moved a line by 0.14 to 0.37 eV, or 14 to 27% of the species' change to the vacuum level. A line also depends on its structure: bonds 0.02 Å shorter moved one molecule's Hf 4f by 0.22 eV.", "not_calculated": "The lines of 1 further sort of atom in or beside the species.", "substrate": {"about": "Its own lines are of a hole on one atom near the clean slab's middle, which is only 5 Å under its outermost atoms, moved by their initial-state shifts to the mean of that element's atoms there.", "doubt": "This polar slab has a field of its own, which tilted the inner levels by about 0.14 eV a bilayer in a PBEsol test of one ending. That lowers the top's lines against the substrate's own by roughly 0.2 eV, which isn't taken out, and can be most of a shift.", "binding_energy_eV": {"Zn 2p3/2": {"r²SCAN": 1024.07, "HSE06": 1024.06, "PBEsol": 1024.09}, "O 1s": {"r²SCAN": 533.28, "HSE06": 533.11, "PBEsol": 533.52}}, "standard_deviation_of_those_atoms'_levels_in_r²SCAN_eV": {"Zn": 0.13, "O": 0.07}, "electronic_permittivity_in_the_slab's_middle_in_r²SCAN": 4.6, "change_of_the_vacuum_level_from_the_clean_face's_in_r²SCAN_eV": 1.03}, "lines": [{"line": "O 1s", "atom": "O1", "which_is": "O in AcOH, bonded to C, and to Zn of the surface", "atoms_like_it_with_itself": 1, "bond_lengths_ang": {"C": [1.32], "surface Zn": [1.93]}, "height_over_the_clean_face's_outermost_heavy_atom_ang": 0.6, "binding_energy_eV": {"r²SCAN": 533.79, "HSE06": 533.67, "PBEsol": 533.93}, "shifts": [{"from": "the substrate's own line", "eV": {"r²SCAN": 0.52, "HSE06": 0.56, "PBEsol": 0.4}, "initial-state_part_in_r²SCAN_eV": -0.65, "final-state_part_in_r²SCAN_eV": 1.17}, {"from": "free AcOH's O bonded to C", "eV": {"r²SCAN": -4.39, "HSE06": -4.52, "PBEsol": -4.33}, "initial-state_part_in_r²SCAN_eV": -2.4, "final-state_part_in_r²SCAN_eV": -1.99}], "in_r²SCAN": {"bader_charge_without_and_with_the_hole_e": [-1.28, -0.74], "species'_gain_of_bader_electrons_with_the_hole": 0.32, "correction_for_the_hole's_images_already_included_eV": 3.11}}, {"line": "C 1s", "atom": "C2", "which_is": "C in AcOH, bonded to 2 O and C, and to O of the surface", "atoms_like_it_with_itself": 1, "bond_lengths_ang": {"O": [1.32, 1.49], "C": [1.52], "surface O": [1.45]}, "height_over_the_clean_face's_outermost_heavy_atom_ang": 1.1, "binding_energy_eV": {"r²SCAN": 291.98, "HSE06": 292.13, "PBEsol": 291.95}, "shifts": [{"from": "free AcOH's C bonded to 2 O and C", "eV": {"r²SCAN": -3.28, "HSE06": -3.35, "PBEsol": -3.21}, "initial-state_part_in_r²SCAN_eV": -1.17, "final-state_part_in_r²SCAN_eV": -2.11}], "in_r²SCAN": {"bader_charge_without_and_with_the_hole_e": [1.6, 0.44], "species'_gain_of_bader_electrons_with_the_hole": 0.65, "correction_for_the_hole's_images_already_included_eV": 3.21}}, {"line": "O 1s", "atom": "O3", "which_is": "O in AcOH, bonded to H and C, and to Zn of the surface", "atoms_like_it_with_itself": 1, "bond_lengths_ang": {"H": [0.99], "C": [1.49], "surface Zn": [2.06]}, "hydrogen_bonds": ["donated to O, 1.75 Å from the H"], "height_over_the_clean_face's_outermost_heavy_atom_ang": 0.6, "binding_energy_eV": {"r²SCAN": 535.43, "HSE06": 535.39, "PBEsol": 535.49}, "shifts": [{"from": "the substrate's own line", "eV": {"r²SCAN": 2.15, "HSE06": 2.28, "PBEsol": 1.96}, "initial-state_part_in_r²SCAN_eV": 0.93, "final-state_part_in_r²SCAN_eV": 1.22}, {"from": "free AcOH's O bonded to H and C", "eV": {"r²SCAN": -4.71, "HSE06": -4.75, "PBEsol": -4.65}, "initial-state_part_in_r²SCAN_eV": -2.44, "final-state_part_in_r²SCAN_eV": -2.27}], "in_r²SCAN": {"bader_charge_without_and_with_the_hole_e": [-1.21, -0.77], "species'_gain_of_bader_electrons_with_the_hole": 0.3, "correction_for_the_hole's_images_already_included_eV": 3.1}}, {"line": "C 1s", "atom": "C4", "which_is": "C in AcOH, bonded to 3 H and C", "atoms_like_it_with_itself": 1, "bond_lengths_ang": {"H": [1.09, 1.09, 1.09], "C": [1.52]}, "height_over_the_clean_face's_outermost_heavy_atom_ang": 2.6, "binding_energy_eV": {"r²SCAN": 288.04, "HSE06": 288.03, "PBEsol": 288.09}, "shifts": [{"from": "free AcOH's C bonded to 3 H and C", "eV": {"r²SCAN": -3.53, "HSE06": -3.58, "PBEsol": -3.47}, "initial-state_part_in_r²SCAN_eV": -2.14, "final-state_part_in_r²SCAN_eV": -1.39}], "in_r²SCAN": {"bader_charge_without_and_with_the_hole_e": [-0.02, -1.06], "species'_gain_of_bader_electrons_with_the_hole": 0.23, "correction_for_the_hole's_images_already_included_eV": 3.5}}, {"line": "Zn 2p3/2", "atom": "Zn5", "which_is": "surface Zn bonded to 3 O, and to O of the species", "atoms_like_it_with_itself": 1, "bond_lengths_ang": {"O": [1.96, 1.98, 2.0], "species O": [1.93]}, "height_over_the_clean_face's_outermost_heavy_atom_ang": -1.3, "binding_energy_eV": {"r²SCAN": 1023.89, "HSE06": 1023.9, "PBEsol": 1023.91}, "shifts": [{"from": "the substrate's own line", "eV": {"r²SCAN": -0.18, "HSE06": -0.16, "PBEsol": -0.18}, "initial-state_part_in_r²SCAN_eV": -0.34, "final-state_part_in_r²SCAN_eV": 0.16}], "in_r²SCAN": {"bader_charge_without_and_with_the_hole_e": [1.29, 1.88], "correction_for_the_hole's_images_already_included_eV": 2.87}}, {"line": "Zn 2p3/2", "atom": "Zn6", "which_is": "surface Zn bonded to 3 O, and to O of the species", "atoms_like_it_with_itself": 1, "bond_lengths_ang": {"O": [1.96, 1.96, 1.98], "species O": [2.06]}, "height_over_the_clean_face's_outermost_heavy_atom_ang": -1.3, "binding_energy_eV": {"r²SCAN": 1024.47, "HSE06": 1024.51, "PBEsol": 1024.44}, "shifts": [{"from": "the substrate's own line", "eV": {"r²SCAN": 0.4, "HSE06": 0.45, "PBEsol": 0.35}, "initial-state_part_in_r²SCAN_eV": 0.17, "final-state_part_in_r²SCAN_eV": 0.23}], "in_r²SCAN": {"bader_charge_without_and_with_the_hole_e": [1.3, 1.88], "correction_for_the_hole's_images_already_included_eV": 2.85}}, {"line": "O 1s", "atom": "O7", "which_is": "surface O bonded to H and Zn, and to C of the species", "atoms_like_it_with_itself": 1, "bond_lengths_ang": {"H": [1.06], "Zn": [2.03], "species C": [1.45]}, "hydrogen_bonds": ["donated to O, 1.47 Å from the H"], "height_over_the_clean_face's_outermost_heavy_atom_ang": 0.6, "binding_energy_eV": {"r²SCAN": 535.08, "HSE06": 535.03, "PBEsol": 535.15}, "shifts": [{"from": "the substrate's own line", "eV": {"r²SCAN": 1.8, "HSE06": 1.91, "PBEsol": 1.63}, "initial-state_part_in_r²SCAN_eV": 0.64, "final-state_part_in_r²SCAN_eV": 1.16}], "in_r²SCAN": {"bader_charge_without_and_with_the_hole_e": [-1.23, -0.74], "correction_for_the_hole's_images_already_included_eV": 3.1}}, {"line": "Zn 2p3/2", "atom": "Zn8", "which_is": "surface Zn bonded to 4 O", "atoms_like_it_with_itself": 2, "bond_lengths_ang": {"O": [1.95, 1.97, 1.99, 2.03]}, "height_over_the_clean_face's_outermost_heavy_atom_ang": -1.3, "binding_energy_eV": {"r²SCAN": 1024.48, "HSE06": 1024.54, "PBEsol": 1024.45}, "shifts": [{"from": "the substrate's own line", "eV": {"r²SCAN": 0.41, "HSE06": 0.48, "PBEsol": 0.36}, "initial-state_part_in_r²SCAN_eV": 0.2, "final-state_part_in_r²SCAN_eV": 0.21}], "in_r²SCAN": {"bader_charge_without_and_with_the_hole_e": [1.29, 1.87], "range_of_the_like_atoms'_initial-state_shifts_from_this_one_eV": [0.0, 0.16], "correction_for_the_hole's_images_already_included_eV": 2.85}}, {"line": "O 1s", "atom": "O9", "which_is": "surface O bonded to H and Zn", "atoms_like_it_with_itself": 1, "bond_lengths_ang": {"H": [0.96], "Zn": [1.94]}, "hydrogen_bonds": ["accepted from O, 1.47 Å from the H"], "height_over_the_clean_face's_outermost_heavy_atom_ang": 0.6, "binding_energy_eV": {"r²SCAN": 534.25, "HSE06": 534.14, "PBEsol": 534.34}, "shifts": [{"from": "the substrate's own line", "eV": {"r²SCAN": 0.97, "HSE06": 1.03, "PBEsol": 0.81}, "initial-state_part_in_r²SCAN_eV": -0.4, "final-state_part_in_r²SCAN_eV": 1.37}], "in_r²SCAN": {"bader_charge_without_and_with_the_hole_e": [-1.28, -0.77], "correction_for_the_hole's_images_already_included_eV": 3.08}}], "agreement_of_the_functionals": {"shifts_whose_sign_they_agree_on": 11, "shifts_whose_sign_they_disagree_on": 0, "their_mean_span": "0.16 eV, or 8% of the shifts' mean size"}, "clean_face's_top_atoms'_binding_energies_in_r²SCAN_eV": ["O bonded to H and 3 Zn, 0.0 Å deep: 534.63", "Zn bonded to 5 O, 1.1 Å deep: 1024.53", "Zn bonded to 4 O, 1.4 Å deep: 1024.38", "O bonded to 4 Zn, 1.7 Å deep: 533.29", "O bonded to 4 Zn, 2.1 Å deep: 533.06"], "structure": {"about": "In Å, with z along the outward normal. The atoms with lines are numbered, and the rest of the species and the slab's nearest atoms follow.", "cell_ang": [[11.174, 0.0, 0.0], [-5.587, 9.677, 0.0], [0.0, 0.0, 24.0]], "atoms": ["O1 0.00 0.00 0.00", "C2 1.22 -0.14 0.47", "O3 2.13 0.95 0.02", "C4 1.27 -0.14 1.99", "Zn5 -0.33 -0.13 -1.90", "Zn6 2.49 1.45 -1.96", "O7 1.90 -1.34 0.01", "Zn8 2.43 -1.71 -1.92", "O9 0.28 -3.27 -0.02", "H 2.30 -0.22 2.34", "H 0.69 -0.98 2.36", "H 0.82 0.78 2.37", "H 1.65 1.81 0.16", "H -0.41 -3.13 0.62", "H 1.20 -2.12 0.10", "O 1.13 3.37 -0.42", "Zn -0.35 -3.29 -1.86", "O 0.60 -1.72 -2.62", "O -2.21 -0.18 -2.43", "O 3.50 -0.16 -2.48", "O 0.65 1.45 -2.62", "O 3.43 3.14 -2.34", "O 3.36 -3.43 -2.30", "H 0.80 3.95 0.28", "H 1.21 -6.09 0.26", "Zn -0.21 3.07 -1.93", "Zn 3.42 3.12 -4.37", "O 0.57 -4.83 -2.68", "Zn -2.18 -0.16 -4.40", "O 2.52 1.49 -5.08", "Zn 3.40 -3.39 -4.37", "Zn 3.43 -0.15 -4.47", "O 2.50 -1.78 -5.08", "Zn 0.58 -1.74 -4.56", "Zn 0.60 1.47 -4.57", "Zn 5.39 -0.08 -2.01", "O -0.36 -0.13 -5.18"]}, "run_times": ["the ground state of a slab in VASP, in PBEsol and then r²SCAN and then HSE06, with its answer to a field (122 atoms): 2,621 s on 16 vCPUs (Intel Xeon).", "a core hole of a slab in VASP, in PBEsol and then r²SCAN and then HSE06, 9 runs (122 atoms): 1,221 to 1,959 s each on 16 vCPUs (AMD EPYC, Intel Xeon)."]}